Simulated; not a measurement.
{"formula": "SrHClF2", "space_group": "P2_1/m", "property": "effective masses", "method": {"name": "r²SCAN without spin–orbit coupling or phonons, as the bare bands' conductivity masses, averaged over each edge's carriers at 300 K", "program": "The DFT code and BoltzTraP2 26.3.1", "known_error": "In our tests against HSE06 with spin–orbit coupling, r²SCAN's mean masses were 8% off for the electrons of 12 semiconductors and 13% off for the holes of nine, which were mostly too light."}, "notes": ["A carrier's mass is the harmonic mean over directions.", "The distance to the next band is the least at one k-point, among the states within 0.1 eV of the edge.", "Values are capped at 50 mₑ. A heavier mass is only rough, and the interpolation's noise can make it far too light.", "Coordinates of k are in the reciprocal axes of the conventional cell.", "The remaining notes are on the crystal's structure and ground state.", "The gap of a halide in r²SCAN is typically 25 to 35% too narrow, by our tests."], "structure": {"cell": {"a": 5.181, "b": 4.126, "c": 7.17, "beta": 102.4}, "sites": [["Sr", "2e", 0.1719, 0.25, 0.2458], ["H", "2e", 0.3705, 0.25, 0.868], ["Cl", "2e", 0.7322, 0.25, 0.4406], ["F", "2e", 0.1161, 0.25, 0.8879], ["F", "2e", 0.568, 0.25, 0.8716]], "relaxed_in": "r²SCAN", "starting_structure": "a calculated one from the Alexandria database"}, "values": {"electron_mass_mₑ": 0.49, "electron_masses_by_direction_mₑ": {"at 6° from the normal to the bc plane": 0.51, "across that direction": 0.48}, "electron_density_of_states_mass_mₑ": 0.48, "effective_density_of_conduction_states_at_300_K_per_cm3": 8.4e+18, "conduction_bottom_at": "Γ", "distance_to_the_next_conduction_band_eV": 0.55, "hole_mass_mₑ": 2.0, "hole_masses_by_direction_mₑ": {"along a": 1.3, "along b": 1.4, "normal to the ab plane": "over 50"}, "hole_density_of_states_mass_mₑ": 7.7, "effective_density_of_valence_states_at_300_K_per_cm3": 5.3e+20, "valence_top_at": "zone-boundary point k = (0, 0, 0.5)", "distance_to_the_next_valence_band_eV": 0.0}, "ground_state": {"method": "r²SCAN", "program": "dft", "energy_above_hull_meV_per_atom": 0, "magnetic_order": "none"}, "notes_on_the_results": {"notes": ["The valence band comes within 0.02 eV of its top at Γ too.", "Holes, whose edge lies at the zone-boundary point k = (0, 0, 0.5): 1.31 mₑ along a, 1.41 along b and over 320 normal to the ab plane, with a harmonic mean of 2.03. Their band comes within 0.02 eV of that edge at Γ, where the gap counts as direct. Their density-of-states mass, with all bands and valleys, is 7.67 mₑ. At the edge's own wavevector, the next band lies 0.03 eV lower. Among the states within 0.1 eV of the edge, that vertical distance falls to zero."]}, "run_times": {"this_property": ["r²SCAN single point with band energies (10 atoms, 60 k-points, bands at 102 k-points): 8 s on 4 vCPUs (Intel Xeon).", "r²SCAN single point with band energies, 4 runs (10 atoms, 60 k-points): from 10 s (bands at 293 k-points) to 13 s (bands at 320 k-points) on 16 vCPUs (Intel Xeon), summing to 48 s.", "BoltzTraP2, band interpolation and Boltzmann transport (10 atoms, 3 bands, 627 irreducible k-points): 7 s on 4 vCPUs (AMD EPYC).", "Together these used 14 vCPU-minutes."]}}